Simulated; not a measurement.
{"formula": "Ti4N", "space_group": "Pm-3m", "property": "Bader charges", "method": {"name": "r²SCAN, with Bader's analysis of the density", "program": "our DFT code", "known_error": "In our tests on over 100 crystals, our DFT code's and VASP's mean charges of an element differed by 0.01 e in the median, and by about 0.3 e at most, in perchlorates, where our DFT code's match a calculation with all the electrons."}, "notes": ["Sites are numbered by element in the order of the structure's list, and are given only where an element's atoms differ by 0.05 e or more.", "A Bader charge is not an oxidation state: in a salt it's usually smaller, and in an alloy it also counts how the atoms share the space.", "Our own script averages the atoms' charges, and gives any maximum of the density on a bond between two like atoms of a non-metal or metalloid to those atoms.", "Electrons between the atoms, as in an electride, count as an atom's unless the density has a maximum there."], "caution": "The crystal's structure or ground state is in some doubt; see the notes after the results.", "values": {"mean_charges_e": {"Ti": 0.52, "N": -2.09}, "charges_of_unlike_sites_e": {"Ti1": 0.0, "Ti2": 0.7}, "mean_basin_volumes_Å3": {"Ti": 15.0, "N": 12.0}}, "structure": {"cell": {"a": 4.156}, "sites": [["Ti", "1a", 0, 0, 0], ["Ti", "3c", 0, 0.5, 0.5], ["N", "1b", 0.5, 0.5, 0.5]], "relaxed_in": "r²SCAN", "starting_structure": "a calculated one from the Alexandria database"}, "ground_state": {"method": "r²SCAN", "program": "our DFT code", "energy_above_hull_meV_per_atom": 58, "magnetic_order": "antiferromagnetic"}, "notes_on_the_results": {"notes": ["The remaining notes are on the crystal's structure and ground state.", "Another structure of this formula, one from Alexandria in space group P2/m, lies 30 meV per atom below the crystal.", "DFT often gives a metal weak moments that the real one lacks, so this one's may not be real."]}, "run_times": {"this_property": ["Our DFT code, r²SCAN single point with Bader charges (10 atoms, 9×9×9 k-mesh, spin-polarised): 46 s on 4 vCPUs (AMD EPYC)."]}}